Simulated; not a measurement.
{"formula": "PdGe", "space_group": "Pnma", "property": "relaxed structure and ground state", "method": {"name": "rVV10", "program": "VASP 6.6.1", "in_general": "The crystal is relaxed with density functional theory in VASP, a plane-wave PAW code, using rVV10, a nonlocal van der Waals functional, with spin. DFT starts from a learned potential's guess (PET-MAD or PET-OMat) where that lies near the starting structure, and from the starting structure too where the guess goes far. A few collinear magnetic orders are tried wherever a moment survives, and the relaxation keeps the starting symmetry unless such an order lowers it. All this is at 0 K, for perfectly ordered crystals, without zero-point energy, spin–orbit coupling or a Hubbard U. VASP gives the energies, forces and stresses, and our own optimiser moves the atoms and the cell, with the stress corrected for the finite cutoff."}, "values": {"volume_Å3_per_atom": 17.16, "density_g_per_cm3": 8.66, "formation_energy_eV_per_atom": -0.394, "band_gap_eV": 0.0, "magnetic_order": "none"}, "structure": {"cell": {"a": 5.925, "b": 3.612, "c": 6.415}, "sites": [["Pd", "4c", 0.0032, 0.25, 0.1911], ["Ge", "4c", 0.1878, 0.25, 0.5782]], "relaxed_in": "rVV10", "starting_structure": "a measured one from the Crystallography Open Database", "before_relaxation": {"space_group": "Pnma", "cell": {"a": 5.782, "b": 3.481, "c": 6.259}, "sites": [["Pd", "4c", 0.005, 0.25, 0.188], ["Ge", "4c", 0.19, 0.25, 0.575]]}}, "measured": ["Measured at an unlisted temperature: a = 5.782 Å, b = 3.481 Å and c = 6.259 Å (Zeitschrift für Metallkunde 41, 358, 1950; COD 1541126). The relaxed volume is 9.0% larger. In the measured cell, the relaxed fractional coordinates put every atom within 0.03 Å of its measured place."], "notes_on_the_results": {"notes": ["Relaxed PdGe: space group Pnma, 8 atoms in the primitive cell, 17.16 Å³ per atom, 8.66 g/cm³", "Neighbours: Pd has 6 Ge at 2.54 to 2.71 Å and 4 Pd (2 at 3.05 and 2 at 3.06 Å). Ge has 6 Pd at 2.54 to 2.71 Å and 2 Ge at 3.04 Å.", "Formation energy: −0.394 eV per atom, from fcc Pd (space group Fm-3m, ferromagnetic in rVV10, unlike the real metal) and Ge (space group Fd-3m).", "Magnetism: no moments. No lower state came from starting with parallel spins.", "Band gap (rVV10): none, so it is a metal. Its electrons could fill whole bands, but these overlap the next by at least 1.79 eV. The density of states at the Fermi level, averaged over about 0.1 eV, is 0.30 per eV per atom."]}, "run_times": {"this_calculation": ["VASP, rVV10 single point, 4 runs (8 atoms): from 49 s (54 k-points, spin-polarised, light settings) to 2.6 min (320 k-points) on 16 vCPUs, summing to 6.3 min.", "The learned potential PET-OMat, finite-difference Hessian to precondition DFT's relaxation, 2 runs (8 atoms): 9 s each on 4 vCPUs (Intel Xeon).", "VASP, rVV10 relaxation, 2 runs (8 atoms): 4.0 min (144 k-points, 5 steps) and 5.3 min (320 k-points, 4 steps) on 16 vCPUs (AMD EPYC).", "VASP, rVV10 single point with band energies (8 atoms, 320 k-points, bands at 170 k-points): 3.5 min on 16 vCPUs (AMD EPYC).", "Together these used 5.1 vCPU-hours."]}}